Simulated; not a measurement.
{"fragment": "CoCp(CO)2", "formula": "CoC7H5O2", "covered_by": "CH3*, 8 in the cell, or 5.1 a nm²", "abbreviations": {"Cp": "cyclopentadienyl, C5H5"}, "face": "CoSi(100)", "about": "Part of a network of reactions for the thermal atomic layer deposition of CoSi on itself. The slab was cut from the crystal at rev-vdW-DF2's lattice (a = 4.419 Å), and is 7.5 Å thick, with its lowest 50% of atoms held and Co and Si outermost. In rev-vdW-DF2 it had the lowest surface energy, by only 1 to 3%, of 29 endings of 6 low-index faces that aren't polar, each in its smallest cell, at chemical potentials midway between those of the film's equilibria with its two neighbouring solids. In rev-vdW-DF2's tests of this slab with Cl, CO and an adatom, a finer k-mesh than the energies' moved an energy of adsorption by up to 0.008 eV (0.5%), a wider cell (where the site was the same) by 0.005 eV (0.3%), and more held layers by 0.01 eV (0.7%), where the percentages are of those energies' mean size. The clean slab has no moment in rev-vdW-DF2, but r²SCAN+rVV10 has a magnetic state that is 20 meV an atom lower, which isn't used.", "method": "Plane-wave PAW DFT in our DFT code. rev-vdW-DF2 made the structures and vibrations, from starts that learned potentials proposed, and r²SCAN+rVV10, optB88-vdW and RPBE are single points on those structures. optB88-vdW is close kin to rev-vdW-DF2, so their agreement shows little. RPBE has no dispersion, so it binds large fragments too weakly, to the slab and to each other. A star marks what is adsorbed. Energies are electronic, with no zero-point energy unless they say so. PET-MAD ran with D3 dispersion. The slab is Co64Si64, with its lowest 64 atoms held, in a cell of 1.56 nm² by 27.5 Å, with a dipole correction. Its k-mesh is 2×2 shifted for structures and 2×2 shifted for energies, which are extrapolated from a Gaussian smearing of 0.2 eV. Each energy had a search for lower electronic states. rev-vdW-DF2's also tested for a magnet, and the other methods have spin only where it found one. In a bond or a structure the slab's atoms are marked (s) and the layer's (l), and z is from the slab's highest atom under the layer alone. Atoms count as bonded within 1.22 times the sum of their covalent radii plus 0.1 Å, and hollows of different stacking aren't told apart. Wavenumbers are with the slab held still, so by the reduced mass the stretch of a bond to one of its atoms is too low, by up to about half where that atom is much the lighter. The layer is held still too, so the stretch of a heavy atom's bond to one of its light atoms can be several times too low. The layer's copies are spectators, and whatever the equation names is added to them. Every structure has that same count, which stay whole on the slab but are arranged anew, and its energy is taken against the layer alone, as its own search arranged it, which needn't be the lowest way. What is added can squeeze the spectators into the rest of a small cell, which can cost more than on a wide face at this coverage. Only a metal atom that is added, bare or in a complex, may bond to spectators, and not if one of its ligands is their like. Any other bond to one counts as another species, and so as another step. Whether such a layer would form, or last at a process's temperature, isn't tested here.", "the_layer_alone_in_rev-vdW-DF2": {"copies_by_their_bonds": {"C to 1 Co and 1 Si; H to 1 Co": 8}}, "known_errors": ["Against 9 binding energies of H, O and small molecules on Ru, Rh and Ir, derived from measurements, the mean absolute error was 0.33 eV (29% of the mean size) in rev-vdW-DF2, 0.49 (43%) in r²SCAN+rVV10, 0.33 (29%) in optB88-vdW and 0.29 (25%) in RPBE. In rev-vdW-DF2, all of them were too strong. RPBE's error is mostly that of NH₃ and two alkanes, which it binds too weakly or not at all. In rev-vdW-DF2, 7 differences between them of over 0.2 eV (0.61 on average) were 25% off, and 100% had the right sign. So rev-vdW-DF2 missed our pass mark (0.2 eV and 25%, with differences under 50% off and 85% right in sign). Trends between faces are barely tested. No measured case had a halogen, a precursor or a large ligand, or was on Mo or a compound.", "In all 26 whole reactions that were checked against tabulated enthalpies (of metal halides, carbonyls and RuO₄), all four methods put the way from the gaseous precursor to the film too far uphill, by a mean 1.6 to 1.9 eV a molecule (47% to 57% of the mean size). Their spread doesn't show this error, and how it's shared among the steps is unknown.", "That check is of clean faces. Among spectators only two values were checked, water's binding among O on Ru and CO's barrier to burning among O on Rh (with 0.44 of a layer, against the measured 0.5), and the mean absolute error was 0.18 eV (20% of the mean size) in rev-vdW-DF2, 0.33 (37%) in r²SCAN+rVV10, 0.18 (21%) in optB88-vdW and 0.27 (30%) in RPBE. These are too few for a pass.", "A lower arrangement may exist. A fragment that is no step's reactant has seldom had such a start.", "Of 161 random states and tops on covered faces, a search twice as long from another seed found one lower by over 0.1 eV for 29 (18%), by 1.12 eV at most, and only a higher one for 25. It found one for 1 of the 2 that had none.", "In 14 random cases with no spin in the narrower cells, VASP's r²SCAN+rVV10 gave the saddles' heights over their two ends within 0.008 eV of this program's on average (1.0% of their mean size), and 0.04 eV at worst."], "search": "The learned potential PET-MAD relaxed 56 starts, and then 32 changes to the lowest. The starts brought the free molecule down onto the layer or into a hole in it, or took its poses from the clean face, so a lower form may lie behind a barrier. Some were set aside, as it broke up (1 start). Another learned potential relaxed the lowest again. DFT relaxed 5 of the proposed structures.", "reaction": "CoCp(CO)2(g) → CoCp(CO)2*", "its_energy_eV": {"covered": {"rev-vdW-DF2": -1.75, "r²SCAN+rVV10": -1.87, "optB88-vdW": -1.99, "RPBE": 0.24, "range": "2.23 eV, 152% of their mean size (0.24 eV without RPBE)", "signs": "differ, but only by RPBE's"}, "clean": {"rev-vdW-DF2": -2.22, "r²SCAN+rVV10": -2.5, "optB88-vdW": -2.27, "RPBE": -0.79}}, "rise_from_the_clean_face_eV": {"rev-vdW-DF2": 0.47, "r²SCAN+rVV10": 0.63, "optB88-vdW": 0.28, "RPBE": 1.03, "range": "0.75 eV, 124% of their mean size (0.35 eV without RPBE)", "signs": "agree"}, "entrance": "PET-MAD pressed the molecule through the layer onto the slab and lifted it off in several ways, and DFT relaxed only the highest point of the lowest one or two, with the height of its centre held and springs that keep its bonds from stretching far, which can raise it. A point whose layer then moved by over 0.8 Å is passed over, so the easiest way in may be lower. It lay 3.9 Å from the slab, and at -0.02 eV against the free molecule in rev-vdW-DF2. So no clear barrier over the gas was seen, but the potential may hide one further in. The layer moved by up to 0.6 Å in that relaxation, so a point further in may lie higher.", "in_rev-vdW-DF2": {"bonded": "Co to 1 Co and 1 Si; C to 1 Co", "bonded_on_the_clean_face": "Co to 1 Co and 1 Si; C to 1 Co", "bonds_to_the_slab_Å": {"Co1–Si(s)": [2.41], "Co1–Co(s)": [2.61], "C14–Co(s)": [1.78]}, "own_bonds_Å": {"Co1–C2": 2.12, "Co1–C4": 2.1, "C2–C4": 1.43, "Co1–C6": 2.07, "C4–C6": 1.42, "Co1–C8": 2.12, "C6–C8": 1.45, "Co1–C10": 2.17, "C2–C10": 1.43, "C8–C10": 1.41, "Co1–C12": 1.73, "C12–O13": 1.16, "Co1–C14": 2.04, "C14–O15": 1.19}, "bader_charge_e": -0.28, "bader_charges_e": {"Co1": 0.5, "C2": -0.13, "C4": -0.09, "C6": -0.1, "C8": -0.09, "C10": -0.07, "C12": 0.92, "O13": -1.14, "C14": 0.7, "O15": -1.14}, "work_function_eV": {"the_layer_alone": 3.96, "with_it": 3.99}, "wavenumbers_cm-1": "58 69 75 102 114 125 144 158 167 231 303 341 373 388 445 489 511 542 565 569 585 803 813 817 827 854 903 910 982 1010 1045 1046 1114 1244 1339 1345 1397 1427 1765 1963 3047 3127 3139 3144 3158", "to_the_nearest_spectators_Å": ["O15–H(l) 2.28", "O15–H(l) 2.43", "O13–H(l) 2.63"], "structure_Å": "Co1 0.00 0.00 2.22; C2 -1.95 -0.74 2.59; H3 -2.77 -0.72 1.87; C4 -0.98 -1.79 2.74; H5 -0.92 -2.69 2.14; C6 -0.08 -1.38 3.76; H7 0.79 -1.93 4.10; C8 -0.52 -0.10 4.27; H9 -0.02 0.48 5.04; C10 -1.68 0.28 3.56; H11 -2.23 1.21 3.67; C12 1.70 0.18 2.44; O13 2.81 0.22 2.77; C14 -0.22 1.96 1.69; O15 -0.13 2.86 2.47; Si(s) 0.50 -0.84 0.01; Co(s) -0.45 1.35 0.03; H(l) -2.36 3.31 2.31; H(l) 2.27 2.70 2.18; H(l) 5.17 1.34 2.41"}, "run_times": ["a search for a fragment's layers with the learned potential PET-MAD (224 atoms): 8,632 s on 16 vCPUs (AMD EPYC).", "anneals by molecular dynamics, and relaxations with a learned potential, and not DFT (160 atoms): 104 s on one shared H100.", "relaxations with a learned potential, and not DFT, 2 runs (160 to 175 atoms): 1 to 3 s each on one shared H100.", "rev-vdW-DF2 relaxation of a slab in our DFT code, 9 runs (160 to 175 atoms): 235 to 1,025 s each on 16 vCPUs (AMD EPYC, Intel Xeon).", "rev-vdW-DF2 single point on a slab in our DFT code, with a search for lower electronic states, 7 runs (160 to 175 atoms): 142 to 5,183 s each on 16 vCPUs (Intel Xeon).", "a search for a fragment's poses with the learned potential PET-MAD (143 atoms): 3,022 s on 16 vCPUs (AMD EPYC).", "a search for a fragment's poses among spectators with the learned potential PET-MAD (175 atoms): 1,807 s on 16 vCPUs (AMD EPYC).", "r²SCAN+rVV10 single point on a slab in our DFT code, with a search for lower electronic states, 4 runs (160 to 175 atoms): 269 to 416 s each on 16 vCPUs (AMD EPYC, Intel Xeon).", "optB88-vdW single point on a slab in our DFT code, with a search for lower electronic states, 4 runs (160 to 175 atoms): 58 to 92 s each on 16 vCPUs (AMD EPYC).", "RPBE single point on a slab in our DFT code, with a search for lower electronic states, 4 runs (160 to 175 atoms): 47 to 73 s each on 16 vCPUs (AMD EPYC).", "rev-vdW-DF2 force constants of an adsorbate by finite differences in our DFT code, 3 runs (175 atoms): 1,215 to 1,691 s each on 16 vCPUs (AMD EPYC, Intel Xeon).", "rev-vdW-DF2 relaxation with a molecule's height held in our DFT code, with the learned potential PET-MAD choosing the steps, 2 runs (175 atoms): 788 to 1,048 s each on 16 vCPUs (Intel Xeon)."]}